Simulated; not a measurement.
{"formula": "SrCN2", "space_group": "Pnma", "property": "Seebeck coefficient against doping and temperature", "of": {"carriers": "electrons"}, "method": {"name": "Boltzmann equation at a constant relaxation time, on HSE06's bands with spin–orbit coupling, as our own script fitted them to its levels and r²SCAN's", "program": "The DFT code and BoltzTraP2 26.3.1", "known_error": "In our only tests with gaps over 1 eV in r²SCAN, on three oxides and TiCoSb, whose gaps reach 2.2 eV, it fell short of all 14 measured coefficients, typically by a third. Our checks add no k-points between the lines that a note describes, so a value can occasionally be off by several times what they show, above all where many bands cross near an edge, as in a supercell."}, "notes": ["Each mass is that of one parabolic band with as many electrons and the same conductivity or Seebeck coefficient.", "The values without an axis are for grains of all orientations side by side.", "While one sign of carrier conducts, the coefficient depends on how the relaxation time changes with energy, and not on its length. The second set of values has scattering in proportion to the density of states, which in doped crystals missed measurements by more, nearly always falling short, and sometimes had the wrong sign.", "The highest power factor is sought among the dopings of 10¹⁷ to 10²¹ per cm³ that give the coefficient the carriers' own sign, and leave the Fermi level within 0.5 eV of the gap.", "Doping only moves the Fermi level in the static crystal's bands, which is crude at 10²¹ per cm³. Phonon drag and polarons are left out, and whether the crystal can be so doped or so heated isn't calculated.", "The remaining notes are on the crystal's structure and ground state.", "The gap in r²SCAN is typically 20 to 30% too narrow, by our tests."], "values": {"net_doping_per_cm3": [1e+18, 1e+19, 1e+20, 1e+21], "seebeck_coefficient_microvolt_per_K": {"300 K": [-443, -250, -90, -20], "600 K": [-534, -337, -155, -40], "900 K": [-587, -389, -200, -59]}, "seebeck_coefficient_with_scattering_by_density_of_states_microvolt_per_K": {"300 K": [-399, -208, -62, -6], "600 K": [-487, -292, -116, -12], "900 K": [-538, -341, -155, -18]}, "seebeck_coefficient_by_axis_microvolt_per_K": {"a": {"300 K": [-444, -250, -91, null], "600 K": [-536, -339, -157, -29], "900 K": [-587, -389, -199, -42]}, "b": {"300 K": [-444, -250, -90, -22], "600 K": [-534, -338, -155, -45], "900 K": [-588, -391, -202, -69]}, "c": {"300 K": [-443, -249, -89, -20], "600 K": [-532, -336, -153, -40], "900 K": [-585, -387, -198, -56]}}, "conductivity_over_relaxation_time_1e18_per_ohm_m_s": {"300 K": [0.042, 0.42, 4.1, 35], "600 K": [0.041, 0.41, 4.1, 34], "900 K": [0.04, 0.4, 4.0, 33]}, "conductivity_over_relaxation_time_by_axis_1e18_per_ohm_m_s": {"a": {"300 K": [0.03, 0.3, 2.9, null], "600 K": [0.029, 0.29, 2.9, 23], "900 K": [0.029, 0.29, 2.9, 22]}, "b": {"300 K": [0.055, 0.54, 5.3, 47], "600 K": [0.054, 0.53, 5.3, 47], "900 K": [0.052, 0.52, 5.2, 46]}, "c": {"300 K": [0.042, 0.42, 4.1, 34], "600 K": [0.041, 0.41, 4.0, 33], "900 K": [0.04, 0.4, 3.9, 32]}}, "fermi_level_above_the_conduction_band_bottom_eV": {"300 K": [-0.07, 0.0, 0.11, 0.49], "600 K": [-0.19, -0.07, 0.09, 0.48], "900 K": [-0.34, -0.15, 0.05, 0.47]}, "conductivity_mass_in_electron_masses": {"300 K": [0.67, 0.67, 0.68, 0.81], "600 K": [0.68, 0.68, 0.69, 0.82], "900 K": [0.7, 0.7, 0.71, 0.84]}, "seebeck_mass_in_electron_masses": {"300 K": [0.68, 0.68, 0.69, 0.67], "600 K": [0.68, 0.69, 0.69, 0.67], "900 K": [0.69, 0.69, 0.69, 0.67]}, "highest_power_factor_over_relaxation_time_1e10_W_per_m_K2_s": {"300 K": 3.5, "600 K": 10, "900 K": 17}, "doping_at_that_power_factor_per_cm3": {"300 K": 5e+19, "600 K": 1e+20, "900 K": 2e+20}, "seebeck_coefficient_at_that_power_factor_microvolt_per_K": {"300 K": -128, "600 K": -132, "900 K": -141}, "gap_of_these_bands_eV": 4.84}, "structure": {"cell": {"a": 12.448, "b": 3.966, "c": 5.401}, "sites": [["Sr", "4c", 0.1308, 0.25, 0.1131], ["C", "4c", 0.377, 0.25, 0.1143], ["N", "4c", 0.3274, 0.25, 0.9168], ["N", "4c", 0.4234, 0.25, 0.3151]], "relaxed_in": "r²SCAN", "starting_structure": "a calculated one from the Materials Project"}, "ground_state": {"method": "r²SCAN", "program": "dft", "energy_above_hull_meV_per_atom": 0, "magnetic_order": "none"}, "notes_on_the_results": {"notes": ["The bands are r²SCAN's, corrected by a fit to HSE06's own levels at 40 k-points. Near the edges the fit misses a point that is left out of it by about 1 meV, on average.", "The bands have a gap of 4.84 eV, against a gap of 4.01 eV in r²SCAN with spin–orbit coupling.", "The sums count the calculated bands' states within 1.2 eV of the band edges, with BoltzTraP2's limit on the Fermi function's argument (fd._FD_XMAX) set to 60. For the second set, our script finds the mean squared velocity at each energy in bins of 0.005 meV, on up to eight randomly shifted k-meshes.", "BoltzTraP2 interpolated the bands from 855 k-points that symmetry leaves distinct, and misses further points near the edges by about 1 meV. The crystal's lattice planes lie up to 12.4 Å apart, so each k-point near a band edge was put on a line of 16 across the zone, at right angles to those planes. As a check, the sums were repeated with lines of half as many, and with a Fourier series that is smoother from one line to the next, each time with other random shifts. That changes the given tables of Seebeck coefficients and conductivities by 5% or less, with a coefficient's size taken as at least 86 μV/K and at most 500. Any that it changes by over 5%, or doesn't give, is null, as is an axis's coefficient wherever its conductivity is. So is any mass or power factor that rests on one, or itself changes by over 10%, or whose best doping isn't settled."]}, "run_times": {"this_property": ["r²SCAN+SOC single point with band energies, 7 runs (16 atoms, 40 k-points): from 8 s (bands at 5 k-points) to 32 s (bands at 73 k-points) on 16 vCPUs (AMD EPYC), summing to 2.2 min.", "Gaussian-process model of a hybrid's correction to the bands, 3 runs: 1 to 3 s each on 4 vCPUs (AMD EPYC), summing to 6 s.", "HSE06+SOC single point with band energies, 2 runs (16 atoms, 18 k-points, light settings): 62 s (bands at 14 k-points) and 1.7 min (bands at 18 k-points) on 16 vCPUs (AMD EPYC).", "r²SCAN+SOC single point with band energies, 5 runs (16 atoms, 40 k-points): from 31 s (bands at 132 k-points) to 1.7 min (bands at 131 k-points) on 16 vCPUs, summing to 5.8 min.", "BoltzTraP2, band interpolation and Boltzmann transport, 3 runs (16 atoms, 12 bands): from 21 s (468 irreducible k-points) to 32 s (855 irreducible k-points) on 4 vCPUs (AMD EPYC), summing to 79 s.", "Together these used 3.0 vCPU-hours."]}}